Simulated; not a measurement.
{"step": "Ru(Me-amd)2* → Ru(Me-amd)* + Me-amd*", "abbreviations": {"Me-amd": "N,N'-dimethylacetamidinate, C4H9N2"}, "face": "Ru(0001)", "about": "Part of a network of reactions for the thermal atomic layer deposition of Ru on itself. The slab was cut from the crystal at rev-vdW-DF2's lattice (a = 2.711, c = 4.276 Å), and is 6.4 Å thick, with its lowest 50% of atoms held. In rev-vdW-DF2's tests of this slab with Cl, CO and an adatom, a finer k-mesh than the energies' moved an energy of adsorption by up to 0.01 eV (0.5%), a wider cell (where the site was the same) by 0.01 eV (0.6%), and more held layers by 0.07 eV (3.3%), where the percentages are of those energies' mean size.", "method": "Plane-wave PAW DFT in our DFT code. rev-vdW-DF2 made the structures and vibrations, from starts that learned potentials proposed, and r²SCAN+rVV10, optB88-vdW and RPBE are single points on those structures. optB88-vdW is close kin to rev-vdW-DF2, so their agreement shows little, and RPBE has no dispersion, so it binds large fragments too weakly. A star marks what is adsorbed. Each fragment is alone in its cell on a clean face, where a film that grows is crowded and rough. Energies are electronic, with no zero-point energy unless they say so. The slab is Ru100, with its lowest 50 atoms held, in a cell of 1.59 nm² by 25 Å, with a dipole correction. Its k-mesh is 2×2 shifted for structures and 3×3 shifted for energies, which are extrapolated from a Gaussian smearing of 0.2 eV. Each energy had a search for lower electronic states. rev-vdW-DF2's also tested for a magnet, and the other methods have spin only where it found one. Wavenumbers are with the slab held still, so by the reduced mass the stretch of a bond to one of its atoms is too low, by up to about half where that atom is much the lighter. Reactants and products are each at their lowest found, and apart, from runs that aren't among those timed here. Atoms count as bonded within 1.22 times the sum of their covalent radii plus 0.1 Å, and hollows of different stacking aren't told apart.", "search": "The learned potential PET-MAD began 32 scans, and refined the lowest, which it also tried at 24 other places. Another learned potential climbed from 32 copies of the lowest tops. DFT tried 3 of the lowest paths, and a lower one may exist. Moves between sites and conformers are taken to be faster than the step. One calculator jumped between all these structures, which is the likely cause of any warning on its trajectory's energy.", "known_errors": ["Against 15 barriers of small molecules on Ru, Rh, Ir and NiAl, derived from measurements (three are those of functionals that match molecular beams, one of them RPBE), the mean absolute error was 0.41 eV (46% of the mean size) in rev-vdW-DF2, 0.50 (55%) in r²SCAN+rVV10, 0.35 (39%) in optB88-vdW and 0.16 (18%) in RPBE. On average rev-vdW-DF2 put the 7 from the gas 0.56 eV (77%) too low, the 5 splittings on the surface 0.29 eV (31%) too low and the 3 recombinations 0.28 eV (22%) too high. In rev-vdW-DF2, 29 differences between them of over 0.2 eV (0.87 on average) were 58% off, and 86% had the right sign. So rev-vdW-DF2 missed our pass mark (0.2 eV and 25%, with differences under 50% off and 85% right in sign). RPBE met it. Trends between faces are barely tested. No measured case had a halogen, a precursor or a large ligand, or was on Mo or a silicide.", "In all 26 whole reactions that were checked against tabulated enthalpies (of metal halides, carbonyls and RuO₄), all four methods put the way from the gaseous precursor to the film too far uphill, by a mean 1.6 to 1.9 eV a molecule (47% to 57% of the mean size). Their spread doesn't show this error, and how it's shared among the steps is unknown.", "A random 162 steps were searched again on PET-MAD alone, about three times as hard and from another seed. In rev-vdW-DF2 its top was over 0.1 eV lower (about 14% of a typical barrier) in 24, and that much higher in 11. Only 10 of the lower ones were converged saddles that lead to the products, and those were at most 0.5 eV lower.", "As a test of the program alone, VASP made r²SCAN+rVV10 single points on the same structures for 1099 steps of smaller fragments without spin. Its barriers differed from our DFT code's by a mean 0.004 eV (0.6% of their mean size), and by at most 0.03."], "outcome": "The top is a saddle that was converged on DFT's forces, with a negative curvature along its mode. DFT relaxations from its two sides gave the structures before and after it. Those could stop at 0.05 eV/Å, so either may be a shelf and no true minimum.", "top_above_the_reactants_eV": {"rev-vdW-DF2": 0.8, "r²SCAN+rVV10": 0.79, "optB88-vdW": 0.61, "RPBE": -0.27, "range": "1.07 eV, 173% of their mean size (0.19 eV without RPBE)"}, "reaction_energy_eV": {"rev-vdW-DF2": 0.14, "r²SCAN+rVV10": 0.03, "optB88-vdW": 0.04, "RPBE": -0.49, "range": "0.63 eV, 360% of their mean size (0.11 eV without RPBE)", "signs": "differ, but only by RPBE's"}, "rates": {"about": "By transition-state theory, at kT/h over the highest in free energy of the top and the two sides, with no tunnelling, diffusion or count of equivalent paths. Where two fragments meet, a constant is per site, and is to be multiplied by both coverages. The adsorbate's atoms vibrate harmonically on a rigid slab, with imaginary modes and those under 50 cm⁻¹ raised to that, which understates the entropy of what is loosely bound.", "°C": [200, 300, 400], "forward": {"rev-vdW-DF2_zero_point_change_to_the_top_eV": -0.02, "rev-vdW-DF2_prefactor_over_the_top_at_300_°C_per_s": "2.9e+16", "log10_rate_constant_per_s": {"rev-vdW-DF2": [7.9, 9.5, 10.7], "r²SCAN+rVV10": [8.1, 9.7, 10.8], "optB88-vdW": [10.0, 11.3, 12.2], "RPBE": [13.0, 13.1, 13.1], "range": [5.1, 3.6, 2.4], "range_without_RPBE": [2.1, 1.8, 1.5]}}, "backward": {"rev-vdW-DF2_zero_point_change_to_the_top_eV": -0.04, "rev-vdW-DF2_prefactor_over_the_top_at_300_°C_per_s": "1.3e+14", "log10_rate_constant_per_s": {"rev-vdW-DF2": [7.4, 8.6, 9.5], "r²SCAN+rVV10": [6.4, 7.8, 8.8], "optB88-vdW": [8.4, 9.5, 10.2], "RPBE": [5.7, 6.6, 7.2], "range": [2.7, 2.9, 3.0], "range_without_RPBE": [2.0, 1.7, 1.4]}}}, "in_rev-vdW-DF2": {"apart": {"Ru(Me-amd)2*": "Ru to 4 Ru; N to 1 Ru (×4); C to 1 Ru (×2)", "Ru(Me-amd)*": "Ru to 3 Ru; N to 1 Ru (×2)", "Me-amd*": "N to 2 Ru; N to 1 Ru"}, "along_the_path": {"before": {"eV_against_the_top_on_the_structures_mesh": -0.26, "parting_Ru1–N6_Å": 2.06, "bonded": "Ru to 3 Ru; N to 1 Ru (×2)"}, "top": {"eV_against_the_top_on_the_structures_mesh": 0.0, "parting_Ru1–N6_Å": 2.55, "bonded": "Ru to 3 Ru; N to 1 Ru (×2)"}, "after": {"eV_against_the_top_on_the_structures_mesh": -0.25, "parting_Ru1–N6_Å": 3.19, "bonded": "Ru to 3 Ru; N to 2 Ru; N to 1 Ru"}}, "at_the_top": {"bonds_to_the_slab_Å": {"Ru1–Ru(s)": [2.28, 2.46, 2.64], "N6–Ru(s)": [2.13], "N12–Ru(s)": [2.09]}, "own_bonds_Å": {"C2–N6": 1.47, "N6–C7": 1.37, "C7–C8": 1.51, "C7–N12": 1.32, "N12–C13": 1.46, "Ru1–N21": 2.12, "C17–N21": 1.45, "Ru1–C22": 2.47, "N21–C22": 1.34, "C22–C23": 1.5, "Ru1–N27": 2.09, "C22–N27": 1.34, "N27–C28": 1.45}, "bader_charge_e": -0.2, "bader_charges_e": {"Ru1": 0.48, "C2": 0.3, "N6": -1.06, "C7": 0.99, "C8": 0.02, "N12": -1.1, "C13": 0.31, "C17": 0.34, "N21": -1.09, "C22": 0.97, "C23": 0.01, "N27": -1.08, "C28": 0.34}, "work_function_eV": {"clean": 5.29, "with_it": 3.77}, "d_band_centre_of_the_bonded_atoms_when_clean_eV": -1.46, "largest_move_of_a_slab_atom_Å": 0.2, "wavenumbers_cm-1": "140i 35 44 57 59 62 73 81 90 99 102 136 164 167 171 190 195 204 216 242 243 245 274 277 290 330 366 388 426 515 524 527 540 554 611 779 804 920 950 998 1001 1014 1036 1062 1067 1074 1076 1087 1109 1116 1125 1130 1172 1312 1340 1349 1360 1367 1384 1385 1390 1403 1404 1405 1420 1421 1426 1433 1435 1437 1445 1451 1470 1476 1491 2816 2861 2873 2881 2930 2931 2932 2939 2943 2948 2969 2985 2998 3008 3009 3014 3054 3086", "structure_Å": "Ru1 0.00 0.00 1.82; C2 -0.25 3.14 2.84; H3 0.11 4.13 3.17; H4 -1.12 3.30 2.18; H5 -0.62 2.57 3.71; N6 0.79 2.40 2.11; C7 1.95 2.14 2.79; C8 1.97 2.38 4.28; H9 2.95 2.22 4.72; H10 1.66 3.41 4.51; H11 1.25 1.71 4.77; N12 3.01 1.68 2.15; C13 4.18 1.26 2.92; H14 4.87 0.72 2.25; H15 4.72 2.13 3.33; H16 3.91 0.57 3.73; C17 1.88 -2.10 3.51; H18 2.12 -2.34 4.56; H19 1.54 -3.03 3.01; H20 2.80 -1.78 3.00; N21 0.90 -1.04 3.43; C22 -0.32 -1.16 3.98; C23 -0.78 -2.34 4.77; H24 0.02 -2.74 5.40; H25 -1.64 -2.09 5.40; H26 -1.09 -3.14 4.08; N27 -1.09 -0.13 3.60; C28 -2.53 -0.13 3.79; H29 -2.94 0.81 3.40; H30 -3.03 -0.96 3.25; H31 -2.79 -0.20 4.86; Ru(s) -1.14 -0.85 0.04; Ru(s) 1.78 -0.81 0.04; Ru(s) 0.40 1.74 0.12; Ru(s) 3.09 1.62 0.06"}}, "notes": ["Whatever has over nine atoms other than H is in a wider cell than the rest. Each energy is taken against its own cell's clean slab.", "In RPBE the top lies below the reactants or the products, so the barrier is only the rise to the higher of those."], "run_times": ["a search for a fragment's poses with the learned potential PET-MAD (131 atoms): 366 s on 16 vCPUs (AMD EPYC).", "a search for a step's saddles with the learned potential PET-MAD (131 atoms): 2,770 s on 16 vCPUs (AMD EPYC).", "rev-vdW-DF2 search for a saddle and its ends in our DFT code, with the learned potential PET-MAD choosing the steps, 2 runs (131 atoms): 1,185 to 1,332 s each on 16 vCPUs (AMD EPYC).", "rev-vdW-DF2 relaxation of a slab in our DFT code (100 atoms): 82 s on 16 vCPUs (AMD EPYC).", "rev-vdW-DF2 single point on a slab in our DFT code, with a search for lower electronic states, 3 runs (100 to 131 atoms): 47 to 844 s each on 16 vCPUs (AMD EPYC).", "r²SCAN+rVV10 single point on a slab in our DFT code, with a search for lower electronic states, 2 runs (100 to 131 atoms): 266 to 349 s each on 16 vCPUs (AMD EPYC).", "optB88-vdW single point on a slab in our DFT code, with a search for lower electronic states, 2 runs (100 to 131 atoms): 78 to 102 s each on 16 vCPUs (AMD EPYC).", "RPBE single point on a slab in our DFT code, with a search for lower electronic states, 2 runs (100 to 131 atoms): 54 to 105 s each on 16 vCPUs (AMD EPYC).", "searches for saddles and their ends with a learned potential, and not DFT (131 atoms): 25 s on one shared H100.", "rev-vdW-DF2 force constants of an adsorbate by finite differences in our DFT code, 6 runs (131 atoms): 1,006 to 1,485 s each on 16 vCPUs (AMD EPYC)."]}